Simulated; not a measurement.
{"formula": "Ce3Pd3Bi4", "space_group": "I-43d", "property": "sound speeds, the Debye temperature, and rough estimates of the thermal conductivity", "method": {"name": "Christoffel's equation for sound, starting from the crystal as relaxed in revTPSS", "program": "VASP 6.6.1", "run_in": "revTPSS", "by_quantity": ["Debye temperature, longitudinal speed of sound, transverse speed of sound: revTPSS, from the elastic constants"], "in_general": "The elastic constants, from strained cells in the ground state's own method, give the speeds and the Debye temperature. Cahill's model gives the conductivity of a glass, and Slack's formula a rough one for the crystal, with no scattering calculated and the anharmonicity guessed from Poisson's ratio. In our test on 51 measured crystals, with r²SCAN's elastic constants, Slack's was typically off by a factor of 2.6, either way. The ground state's own program gives the stresses. Our own scripts fit the elastic constants to them, and apply the published formulas."}, "structure": {"cell": {"a": 9.914}, "sites": [["Ce", "12a", 0.375, 0, 0.25], ["Pd", "12b", 0.875, 0, 0.25], ["Bi", "16c", 0.0869, 0.0869, 0.0869]], "relaxed_in": "revTPSS", "starting_structure": "a calculated one from the Materials Project"}, "values": {"longitudinal_sound_speed_of_a_polycrystal_in_km/s": 3.65, "shear_sound_speed_of_a_polycrystal_in_km/s": 1.97, "Debye_mean_of_the_sound_speeds_in_km/s": 2.2, "highest_sound_speed_in_any_direction_in_km/s": 3.68, "lowest_sound_speed_in_any_direction_in_km/s": 1.91, "acoustic_impedance_of_a_polycrystal_in_MRayl": 39.2, "Debye_temperature_from_the_elastic_constants_in_K": 226, "least_lattice_thermal_conductivity_at_300_K_by_Cahill's_model_in_W/(m_K)": 0.48, "lattice_thermal_conductivity_at_300_K_by_Slack's_formula_in_W/(m_K)": 2.4}, "notes_on_the_results": {"notes": ["Sound, from the elastic constants by VASP's revTPSS: in a polycrystal 3.65 km/s lengthwise and 1.97 in shear, from a bulk modulus of 87.9 GPa, a shear modulus of 41.7 GPa and a density of 10.74 g/cm³. Its acoustic impedance is 39.2 MRayl.", "The three waves' speeds in km/s are 3.61, 2.01 and 2.01 along a. Over all directions they range from 1.91 to 3.68.", "Debye temperature: 226 K, from a mean speed of 2.20 km/s, which is over the single crystal's directions and weights the slowest waves most.", "Cahill's model gives 0.48 W/(m K) at 300 K for the conductivity that its lattice would have as a glass, which is roughly the least that it could have.", "Slack's formula gives 2.4 W/(m K) at 300 K, for 20 atoms in the primitive cell and a Grüneisen parameter of 1.74, which is only guessed from Poisson's ratio, 0.30. No scattering of phonons was calculated."]}, "run_times": {"this_calculation": ["The learned potential PET-OMat, finite-difference Hessian to precondition DFT's relaxation, 2 runs (20 atoms): 10 s each on 4 vCPUs (AMD EPYC).", "VASP, revTPSS relaxation in a fixed cell for the elastic constants, 2 runs (20 atoms, 7×7×7 k-mesh, 3 steps): 79 min to 4.1 h each on 32 vCPUs.", "Together these used 172 vCPU-hours."]}}